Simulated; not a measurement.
{"material": "Im-3m Ta(110) on Pm-3n W(110)", "family": "joints between two conductors", "design": {"substrate": "W Pm-3n", "film": "Ta", "fit": 1}, "method": "One abrupt interface between two stoichiometric slabs in vacuum, at 0 K, with the film strained to the substrate. Indices are on the axes of each space group's standard setting. Each crystal was relaxed beforehand in r²SCAN+rVV10 in VASP. The learned potential PET-MAD ranked its faces and endings, and with D3 chose the arrangement, and but for magnetic metals and some other magnets set the film's thinning and inner displacements and each slab's far face, which DFT holds as they are. r²SCAN+rVV10 in our DFT code (PAW, 480 eV, dipole correction) relaxed up to 6 Å on each side of the interface, and the same atoms of each slab alone, for up to three pairs of endings. The values are those of the pair with the highest work of separation less the cost of its two cuts, which is the potential's less what the bare slabs gain in DFT.", "check_against_measurements": {"summary": "The works were compared with published values for 30 pairs. The 6 pairs of solid elements, whose values rest on estimated surface energies, were 0.27 J/m² off (root mean square), but the 24 of a metal on a carbide, nitride or boride, mostly measured as liquid drops and then raised by 28% (the median by which the solid metals' calculated surface energies exceed their liquids' measured surface tensions), were 1.3 J/m² too high on average, and their differences hardly beat predicting none (1.15 against 1.26 J/m²). The work functions of 41 faces, nearly all of elements, were 0.31 eV off, and 0.11 eV too low on average. Works between other compounds, and the distance, are unchecked. About a fifth of the library was added after this comparison: most of its magnets, ordered alloys and semimetals, every crystal of over 24 atoms, and those with Pr, Nd or a noble gas.", "properties": {"work of separation": {"bar": "missed, with an error in a change of 1.18 J/m², against a bar of 0.45 and 1.44 for predicting no change", "least_change_taken_as_resolved": "1.45 J/m²"}, "contact potential": {"bar": "missed, with an error in a change of 0.41 eV, against a bar of 0.30 and 0.82 for predicting no change", "least_change_taken_as_resolved": "0.45 eV"}}}, "warnings": ["Nothing tests how far the two crystals would react in time, or whether this interface could be grown. Other faces, endings or oxygen contents can give very different values."], "caution": "Some of these results are doubtful; see the notes after them.", "substrate": {"formula": "W", "space_group": "Pm-3n", "lattice_lengths_A": [5.037, 5.037, 5.037], "face": "(110)", "cells_in_the_ending": 1, "outer_planes_before_relaxing": "W, W₂ at 0.9 Å, W₂ at 1.8 Å, W₂ at 2.7 Å (the cut goes through a plane of W₂, and leaves it partly filled, with W)", "bare_work_function_eV": 4.15}, "film": {"formula": "Ta", "space_group": "Im-3m", "lattice_lengths_A": [3.294, 3.294, 3.294], "face": "(110)", "cells_in_the_ending": 1, "outer_planes_before_relaxing": "Ta, Ta at 2.3 Å", "note": "The lattice lengths are the unstrained crystal's, and the bare levels the strained film's.", "bare_work_function_eV": 4.88}, "fit": "9 cells of Ta(110) on 2 of W(110), with [1-1-1] along [1-11], in 71.8 Å² and 109 atoms; the film is strained by +1.9% and +1.9% in the plane and −2.1% along its normal", "values": {"work_of_separation_J_per_m2": 5.68, "shortest_distance_across_A": 2.59, "contact_potential_eV": 0.73}, "standard_errors": {}, "definitions": {"work_of_separation_J_per_m2": "The energy to part the interface into two relaxed slabs, with the film still strained.", "shortest_distance_across_A": "The shortest distance between an atom of the substrate and one of the film.", "contact_potential_eV": "The film's work function less the substrate's, on the bare faces that join."}, "search": ["the learned potential PET-MAD, with D3's dispersion, relaxed 32 placings of 2 pairs of endings, and has a work of separation of 5.88 J/m² for this one", "W ends, before relaxing and in one cell of its face, in W, W₂ at 0.9 Å, W₂ at 1.8 Å, W₂ at 2.7 Å (the cut goes through a plane of W₂, and leaves it partly filled, with W)"], "other_endings": ["in the same DFT with W ending in W₂, W₂ at 0.9 Å, W₂ at 1.8 Å, W₂ at 2.7 Å, which ranks 0.44 J/m² behind: contact potential +0.08 eV and work of separation 5.07 J/m², with a bare work function of 4.79 eV for W and Ta–W nearest across (its joined cell's furthest atom, of Ta, moved 0.52 Å)"], "bonding": "shortest distance across 2.59 Å (Ta–W, the film's atom first); contacts within 1.17 times their covalent radii and 0.7 Å of both atoms' shortest: Ta–W 54.3 per nm² at 2.59–3.27 Å", "structure": {"cell_A": [[5.037, 7.123, 0.0], [-5.037, 7.123, 0.0], [0.0, 0.0, 38.4]], "symbols": "W W W W W W W W W W W W W W W W W W W W W W W W W W W W W W W W W W W W W W W W W W W W W W W W W W W W W W W W W W W W W W W W Ta Ta Ta Ta Ta Ta Ta Ta Ta Ta Ta Ta Ta Ta Ta Ta Ta Ta Ta Ta Ta Ta Ta Ta Ta Ta Ta Ta Ta Ta Ta Ta Ta Ta Ta Ta Ta Ta Ta Ta Ta Ta Ta Ta Ta", "substrate_atoms": 64, "positions_from_the_learned_potential_A": [[0.01, 14.07, 7.08], [2.53, 6.5, 7.76], [0.01, 4.25, 7.94], [-3.77, 8.88, 8.78], [-1.25, 8.88, 8.78], [2.52, 4.45, 9.36], [0.0, 6.2, 9.48], [0.0, 3.55, 10.46], [-2.52, 7.1, 10.43], [-2.52, 9.83, 11.3], [-0.0, 0.86, 11.32], [1.26, 5.33, 12.17], [-1.26, 12.46, 12.17], [-2.52, 8.01, 13.07], [0.0, 2.67, 13.07], [0.0, 0.0, 13.96], [2.52, 3.56, 13.96], [2.52, 6.23, 14.85], [0.0, 4.45, 14.85], [-3.78, 8.89, 15.74], [-1.26, 8.91, 15.74], [2.52, 4.45, 16.62], [-0.0, 6.23, 16.63], [-0.0, 3.56, 17.51], [-2.52, 7.12, 17.53], [-2.52, 9.78, 18.38], [-0.01, 0.87, 18.44], [1.25, 5.31, 19.29], [-1.24, 12.44, 19.36], [-2.6, 8.02, 20.17], [-0.02, 2.75, 20.11], [-2.47, 10.68, 21.03], [0.01, 6.94, 7.08], [-2.51, 6.5, 7.76], [0.01, 11.38, 7.94], [1.27, 8.88, 8.78], [3.78, 8.88, 8.78], [-2.52, 4.45, 9.36], [0.0, 13.32, 9.48], [0.0, 10.67, 10.46], [2.52, 7.1, 10.43], [2.52, 9.83, 11.3], [-0.0, 7.99, 11.32], [1.26, 12.46, 12.17], [-1.26, 5.33, 12.17], [2.52, 8.01, 13.07], [0.0, 9.79, 13.07], [0.0, 7.12, 13.96], [-2.52, 3.56, 13.96], [-2.52, 6.23, 14.85], [0.0, 11.58, 14.85], [1.26, 8.91, 15.74], [-1.26, 1.78, 15.75], [-2.52, 4.46, 16.64], [0.0, 13.35, 16.64], [0.01, 10.7, 17.53], [2.52, 7.11, 17.5], [2.53, 9.81, 18.41], [0.0, 8.03, 18.37], [-3.79, 5.38, 19.36], [-1.29, 5.35, 19.33], [2.51, 7.88, 20.07], [0.11, 9.82, 20.16], [-2.39, 3.58, 21.16], [1.74, 8.2, 31.32], [1.17, 9.78, 29.17], [1.73, 8.2, 26.84], [0.93, 9.85, 24.69], [1.83, 8.62, 22.57], [-1.62, 3.45, 31.32], [-2.19, 5.03, 29.17], [-1.63, 3.45, 26.84], [-2.26, 4.82, 24.41], [-0.09, 4.67, 22.08], [0.62, 11.36, 31.32], [0.05, 12.95, 29.17], [0.61, 11.36, 26.84], [0.06, 13.12, 24.39], [0.19, 11.54, 22.14], [0.06, 5.82, 31.32], [-0.51, 7.4, 29.17], [0.05, 5.82, 26.84], [-0.35, 7.03, 24.28], [-0.01, 7.14, 21.07], [-2.74, 6.61, 31.32], [-3.31, 8.2, 29.17], [-2.75, 6.61, 26.84], [-3.1, 8.09, 24.71], [-2.61, 6.34, 22.16], [4.54, 7.4, 31.32], [-1.07, 1.86, 29.17], [4.52, 7.4, 26.84], [-1.09, 1.92, 24.52], [4.86, 7.17, 21.31], [-1.06, 8.99, 31.32], [-1.63, 10.57, 29.17], [-1.07, 8.99, 26.84], [-1.75, 10.83, 24.45], [-1.17, 8.96, 22.62], [1.18, 2.66, 31.32], [0.61, 4.24, 29.17], [1.17, 2.66, 26.84], [0.6, 4.22, 24.7], [0.98, 2.15, 22.62], [2.86, 5.03, 31.32], [2.29, 6.61, 29.17], [2.84, 5.03, 26.84], [2.36, 6.69, 24.74], [2.46, 5.87, 22.15]], "relaxed_positions_A": [[0.01, 14.07, 7.08], [2.53, 6.5, 7.76], [0.01, 4.25, 7.94], [-3.77, 8.88, 8.78], [-1.25, 8.88, 8.78], [2.52, 4.45, 9.36], [0.0, 6.2, 9.48], [0.0, 3.55, 10.46], [-2.52, 7.1, 10.43], [-2.52, 9.83, 11.3], [-0.0, 0.86, 11.32], [1.26, 5.33, 12.17], [-1.26, 12.46, 12.17], [-2.52, 8.01, 13.07], [0.0, 2.67, 13.07], [0.0, 0.0, 13.96], [2.52, 3.56, 13.96], [2.52, 6.23, 14.85], [0.0, 4.45, 14.85], [-3.78, 8.9, 15.74], [-1.26, 8.91, 15.74], [2.52, 4.45, 16.62], [-0.01, 6.22, 16.63], [-0.0, 3.55, 17.51], [-2.53, 7.12, 17.52], [-2.52, 9.8, 18.39], [-0.01, 0.86, 18.43], [1.24, 5.33, 19.3], [-1.24, 12.45, 19.36], [-2.6, 8.04, 20.19], [-0.01, 2.73, 20.13], [-2.47, 10.66, 21.05], [0.01, 6.94, 7.08], [-2.51, 6.5, 7.76], [0.01, 11.38, 7.94], [1.27, 8.88, 8.78], [3.78, 8.88, 8.78], [-2.52, 4.45, 9.36], [0.0, 13.32, 9.48], [0.0, 10.67, 10.46], [2.52, 7.1, 10.43], [2.52, 9.83, 11.3], [-0.0, 7.99, 11.32], [1.26, 12.46, 12.17], [-1.26, 5.33, 12.17], [2.52, 8.01, 13.07], [0.0, 9.79, 13.07], [0.0, 7.12, 13.96], [-2.52, 3.56, 13.96], [-2.52, 6.23, 14.85], [0.0, 11.58, 14.85], [1.26, 8.91, 15.74], [-1.26, 1.78, 15.74], [-2.52, 4.47, 16.64], [-0.01, 13.34, 16.64], [0.01, 10.7, 17.53], [2.52, 7.12, 17.51], [2.52, 9.81, 18.4], [-0.0, 8.02, 18.38], [-3.79, 5.36, 19.37], [-1.29, 5.35, 19.33], [2.49, 7.91, 20.1], [0.09, 9.81, 20.17], [-2.41, 3.58, 21.15], [1.74, 8.2, 31.35], [1.17, 9.78, 29.2], [1.73, 8.2, 26.87], [0.89, 9.89, 24.73], [1.83, 8.65, 22.61], [-1.62, 3.45, 31.35], [-2.18, 5.04, 29.2], [-1.63, 3.45, 26.87], [-2.26, 4.81, 24.42], [-0.1, 4.66, 22.07], [0.62, 11.37, 31.35], [0.06, 12.95, 29.2], [0.61, 11.37, 26.87], [0.07, 13.12, 24.41], [0.16, 11.55, 22.15], [0.06, 5.83, 31.35], [-0.5, 7.41, 29.2], [0.05, 5.83, 26.87], [-0.3, 6.93, 24.23], [-0.03, 7.15, 21.08], [-2.74, 6.62, 31.35], [-3.3, 8.2, 29.2], [-2.75, 6.62, 26.87], [-3.06, 8.03, 24.73], [-2.61, 6.31, 22.16], [4.54, 7.41, 31.35], [-1.06, 1.87, 29.2], [4.53, 7.41, 26.87], [-1.1, 1.93, 24.6], [4.87, 7.15, 21.28], [-1.06, 8.99, 31.35], [-1.62, 10.58, 29.2], [-1.07, 8.99, 26.87], [-1.77, 10.88, 24.46], [-1.18, 8.96, 22.72], [1.18, 2.66, 31.35], [0.61, 4.24, 29.2], [1.17, 2.66, 26.87], [0.6, 4.24, 24.7], [0.96, 2.11, 22.66], [2.86, 5.04, 31.35], [2.29, 6.62, 29.2], [2.85, 5.04, 26.87], [2.4, 6.7, 24.76], [2.46, 5.88, 22.14]], "largest_force_eV_per_A": 0.054}, "notes_on_the_results": {"warnings": ["The joined cell has rearranged, moving an atom of Ta in Ta by 2.0 Å, and another search could end elsewhere."]}, "run_times": ["structure search with the learned potential PET-MAD and D3 (109 atoms): 271 s on 16 vCPUs (AMD EPYC).", "r²SCAN+rVV10 relaxation of a slab in our DFT code, 5 runs (45 to 109 atoms): 103 to 228 s each on 16 vCPUs (AMD EPYC, Intel Xeon).", "r²SCAN+rVV10 single point of a slab in our DFT code, 5 runs (45 to 109 atoms): 45 to 241 s each on 16 vCPUs (AMD EPYC, Intel Xeon)."]}